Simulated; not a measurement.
{"formula": "Nb14PtSn", "space_group": "Cmmm", "property": "plasma frequency and Fermi velocity", "method": {"name": "r²SCAN", "program": "The DFT code and BoltzTraP2 26.3.1", "known_error": "In our tests on 28 metals, its plasma frequencies missed the measured ones by 13% in the median and were mostly too high, most of all in the magnets Fe and FeSn, at 1.7 and 2.6 times the measured."}, "notes": ["BoltzTraP2 interpolated the bands from 2316 irreducible k-points. The sums over the Fermi surface are at 300 K, without spin–orbit coupling. The plasma frequency is Drude's, unscreened. All electrons are taken to have one mean free path λ, which isn't calculated. Correlations that make electrons heavier are left out."], "values": {"plasma_frequency_eV": 4.33, "rms_fermi_velocity_1e5_m_per_s": 3.79, "resistivity_times_mean_free_path_1e-16_ohm_m2": 10.6, "lowest_plasma_frequency_eV": 3.49, "highest_plasma_frequency_eV": 5.43, "resistivity_times_mean_free_path_along_best_axis_1e-16_ohm_m2": 6.85, "resistivity_times_mean_free_path_along_worst_axis_1e-16_ohm_m2": 16.2}, "structure": {"cell": {"a": 6.843, "b": 9.207, "c": 9.137}, "sites": [["Nb", "2a", 0, 0, 0], ["Nb", "2b", 0.5, 0, 0], ["Nb", "4e", 0.25, 0.25, 0], ["Nb", "4f", 0.25, 0.25, 0.5], ["Nb", "8n", 0, 0.2458, 0.2564], ["Nb", "8o", 0.2598, 0, 0.2479], ["Pt", "2c", 0.5, 0, 0.5], ["Sn", "2d", 0, 0, 0.5]], "relaxed_in": "r²SCAN", "starting_structure": "a calculated one from the Alexandria database"}, "ground_state": {"method": "r²SCAN", "program": "dft", "energy_above_hull_meV_per_atom": 50, "magnetic_order": "none"}, "notes_on_the_results": {"notes": ["The plasma frequency is 5.43 eV along a, 3.83 along b and 3.49 along c, with a root mean square of 4.33. On their own k-mesh, these sums have 0.90 states per eV and atom at the Fermi level.", "The resistivity times λ is 6.85 × 10⁻¹⁶ Ω m² along a, 13.2 along b and 16.2 along c, with a harmonic mean of 10.6."]}, "run_times": {"this_property": ["r²SCAN single point with band energies, 11 runs (16 atoms, 144 k-points): from 23 s (bands at 55 k-points) to 59 s (bands at 333 k-points) on 16 vCPUs, summing to 7.8 min.", "BoltzTraP2, band interpolation and Boltzmann transport, 5 runs (16 atoms, 13 bands): from 3 s (55 irreducible k-points) to 29 s (2,316 irreducible k-points) on 4 vCPUs (AMD EPYC), summing to 47 s.", "Together these used 2.1 vCPU-hours."]}}